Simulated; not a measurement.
{"formula": "SrMgP3O2N5", "space_group": "P2_1/c", "property": "effective masses", "method": {"name": "r²SCAN without spin–orbit coupling or phonons, as the bare bands' conductivity masses, averaged over each edge's carriers at 300 K", "program": "The DFT code and BoltzTraP2 26.3.1", "known_error": "We have no test on bands as narrow as its holes', whose masses depend strongly on the functional, and whose real carriers often hop as small polarons, while in our tests the electrons' masses of 12 semiconductors were 8% off HSE06's."}, "notes": ["A carrier's mass is the harmonic mean over directions.", "The distance to the next band is the least at one k-point, among the states within 0.1 eV of the edge.", "The remaining notes are on the crystal's structure and ground state.", "The gap in r²SCAN is typically 20 to 30% too narrow, by our tests."], "values": {"electron_mass_mₑ": 0.69, "electron_masses_by_direction_mₑ": {"at 2° from the normal to the ab plane": 1.1, "across that direction": 0.59}, "electron_density_of_states_mass_mₑ": 0.69, "effective_density_of_conduction_states_at_300_K_per_cm3": 1.4e+19, "conduction_bottom_at": "Γ", "distance_to_the_next_conduction_band_eV": 0.23, "hole_mass_mₑ": 4.4, "hole_masses_by_direction_mₑ": {"at 28° from [101]": 2.4, "at 13° from [10−1]": 7.5, "along b": 7.5}, "hole_density_of_states_mass_mₑ": 4.1, "effective_density_of_valence_states_at_300_K_per_cm3": 2.1e+20, "valence_top_at": "Γ", "distance_to_the_next_valence_band_eV": 0.0}, "structure": {"cell": {"a": 6.942, "b": 6.622, "c": 13.954, "beta": 118.42}, "sites": [["Sr", "4e", 0.0188, 0.2457, 0.3935], ["Mg", "4e", 0.4797, 0.0065, 0.115], ["P", "4e", 0.2242, 0.2406, 0.7102], ["P", "4e", 0.2408, 0.7245, 0.9116], ["P", "4e", 0.4366, 0.5172, 0.1195], ["O", "4e", 0.2125, 0.0917, 0.1298], ["O", "4e", 0.2788, 0.55, 0.4502], ["N", "4e", 0.0142, 0.6997, 0.7992], ["N", "4e", 0.2295, 0.5822, 0.0029], ["N", "4e", 0.3243, 0.0239, 0.6971], ["N", "4e", 0.3911, 0.2046, 0.3381], ["N", "4e", 0.4478, 0.6889, 0.8898]], "relaxed_in": "r²SCAN", "starting_structure": "a calculated one from the Materials Project"}, "ground_state": {"method": "r²SCAN", "program": "dft", "energy_above_hull_meV_per_atom": 0, "magnetic_order": "none"}, "run_times": {"this_property": ["r²SCAN single point with band energies, 6 runs (48 atoms, 18 k-points): from 18 s (bands at 33 k-points) to 98 s (bands at 265 k-points) on 16 vCPUs (AMD EPYC), summing to 6.2 min.", "BoltzTraP2, band interpolation and Boltzmann transport (48 atoms, 6 bands, 514 irreducible k-points): 12 s on 4 vCPUs (Intel Xeon).", "Together these used 1.7 vCPU-hours."]}}